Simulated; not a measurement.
{"material": "amorphous ZrO₂", "defect": "holes trapped by the film itself, singly and as a closed-shell pair", "method": "These results are calculated by density functional theory, in the hybrid HSE06 unless a key names another functional. The film is modelled by 6 periodic cells, with no surface, which were chosen from 12 for a low energy and a wide gap. First the learned potential PET-MAD-S 1.6 quenched them from the melt at about 70 K/ps, with springs to keep hot anions from pairing. r²SCAN then aged each by keeping whichever of over 100 local disturbances lowered it, and r²SCAN+rVV10 relaxed it to zero stress. Plain r²SCAN then relaxed its atoms once more. Each site is one cell, with the deepest trap that was found in it at each charge. A pair can lie elsewhere than a single carrier, or switch several bonds, so U needn't be one trap's. Our plane-wave PAW DFT code relaxed each charge at fixed volume and spin, first in r²SCAN (500 eV) from distorted starts and from the neighbouring charges' structures, and then in HSE06 (450 eV) from the best of those, at Γ. Spin–orbit coupling and zero-point motion are left out. Charged cells have Kumagai and Oba's correction, and vertical levels that of Gake et al., both in our own code, with the film's dielectric constants from perturbation theory in r²SCAN, at Γ in one to three of its cells.", "known_error": "In our tests, mostly on vacancies, H and main-group guests in oxides and nitrides, a site's thermodynamic level in HSE06 moved by 0.05 eV in VASP at the same structures (root mean square), by 0.2 in a cell four times as large, and by 0.2 with 60% more starts, which moved a mean of six sites by 0.1. Most hardly moved, and a few by 1 eV or more. Those starts moved HSE06's vertical levels by 0.4 eV, and formation energies in both HSE06 and r²SCAN by 0.2, apart from two sites in Si₃N₄. Where we compared them, HSE06's gaps of such cells lay from about 1.5 eV under measured ones (SiO₂ and AlN) to about 1 over (Nb₂O₅), so whether a level near an edge is in a real film's gap isn't settled.", "check_against_measurements": "In HSE06, eleven vertical levels in amorphous oxides were 0.9 eV from measured absorption, photoemission and detrapping energies (root mean square), which misses our bar of 0.6, though an absorption also has the attraction that these leave out. The error in a change was 1.2 eV, against 2.1 for predicting none. HSE06's thermodynamic levels in two silicate glasses failed against redox potentials in melts: under 80% of pairs were in order, and changes were worse than predicting none. A melt compensates each charge and these cells don't, and the errors follow the defect's charge, by about 1 eV for each unit.", "definitions": "A level is the Fermi level at which two relaxed charges are equal in energy, whatever barrier lies between them. A vertical level keeps the atoms of its first charge, and has no attraction between electron and hole. Each method's edges are its own highest filled and lowest empty levels of the same cell with nothing added. They can be tail states, and they and the film's own traps can lie on the miscoordinated atoms that a fast quench leaves. U is the level at which a charge gains an electron less that at which it loses one. A carrier counts as spread if under about half of it lies in a sphere of 15 atoms' volume. So small a cell can't hold a shallow, hydrogen-like state. A state with no unpaired electron is spin-restricted. Each method has its own state of each charge, which is the lowest that it found, except that one with a spread carrier has to be 0.7 eV lower to count. Charges that weren't tried can be lower, as the film itself can trap further carriers. A bond is any contact within 0.45 Å of the covalent radii's sum that no third atom bridges at over 80°. An atom's spin or share is that in its Voronoi cell.", "charges_tried": ["+2", "+1", "0"], "site": "5 of 6", "the_host_cells_atoms_by_number_of_bonds_in_r2scan": {"O": {"2": 2, "3": 42, "4": 27, "5": 1}, "Zr": {"5": 1, "6": 13, "7": 16, "8": 6}}, "structure_before_relaxing_made_from_the_r2scan_host": {"lattice_angstrom": [[11.204, 0.225, 0.148], [0.222, 10.818, -0.21], [0.147, -0.21, 11.094]], "positions_angstrom": {"O1": [10.89, 10.2, 6.5], "O2": [0.36, 4.47, 8.98], "O3": [2.7, 1.7, 4.26], "O4": [1.97, 10.28, 7.81], "O5": [10.08, 2.82, 10.54], "O6": [5.48, 2.83, 4.78], "O7": [5.04, 0.45, 3.21], "O8": [6.17, 8.89, 4.09], "O9": [1.92, 9.09, 10.5], "O10": [4.14, 3.15, 9.76], "O11": [0.84, 1.11, 2.37], "O12": [7.77, 1.85, 2.73], "O13": [2.63, 1.55, 0.39], "O14": [1.19, 3.8, 0.32], "O15": [4.67, 7.08, 9.78], "O16": [3.24, 2.9, 6.46], "O17": [1.28, 7.68, 4.29], "O18": [2.52, 5.21, 7.84], "O19": [7.47, 0.06, 6.06], "O20": [2.7, 5.44, 1.47], "O21": [10.28, 1.81, 4.56], "O22": [6.87, 7.38, 0.7], "O23": [0.3, 4.13, 6.04], "O24": [10.19, 2.56, 7.76], "O25": [10.8, 9.93, 1.43], "O26": [4.38, 7.54, 1.71], "O27": [7.12, 6.85, 3.22], "O28": [11.03, 7.25, 10.78], "O29": [4.79, 0.23, 5.97], "O30": [9.69, 4.94, 4.52], "O31": [9.7, 10.87, 9.05], "O32": [9.7, 5.46, 0.85], "O33": [10.07, 2.91, 2.05], "O34": [9.14, 7.84, 1.9], "O35": [2.51, 10.11, 5.38], "O36": [2.15, 5.13, 4.26], "O37": [9.0, 8.88, 10.55], "O38": [9.23, 0.97, 0.76], "O39": [6.36, 2.26, 7.9], "O40": [8.51, 8.19, 6.68], "O41": [6.8, 10.05, 9.03], "O42": [8.43, 10.26, 3.4], "O43": [9.81, 7.74, 4.38], "O44": [4.18, 0.34, 8.48], "O45": [7.2, 5.64, 5.64], "O46": [0.42, 6.78, 6.59], "O47": [3.89, 7.79, 4.62], "O48": [4.35, 9.53, 10.66], "O49": [1.83, 1.82, 8.64], "O50": [10.95, 10.18, 3.94], "O51": [1.6, 7.66, 1.62], "O52": [2.91, 10.03, 2.82], "O53": [8.48, 4.42, 7.31], "O54": [7.82, 2.66, 5.45], "O55": [4.72, 5.53, 3.45], "O56": [4.66, 5.13, 5.95], "O57": [5.74, 7.42, 6.9], "O58": [7.32, 7.23, 9.29], "O59": [0.99, 1.46, 6.32], "O60": [2.79, 7.69, 7.61], "O61": [0.53, 0.34, 10.2], "O62": [7.14, 1.96, 10.75], "O63": [0.31, 8.46, 8.47], "O64": [6.81, 9.99, 0.74], "O65": [9.6, 6.25, 8.82], "O66": [7.54, 4.67, 2.09], "O67": [2.15, 6.25, 10.26], "O68": [5.98, 4.94, 8.21], "O69": [3.77, 3.03, 2.38], "O70": [11.19, 6.23, 2.79], "O71": [7.97, 4.44, 10.28], "O72": [5.27, 4.54, 0.44], "Zr73": [6.42, 3.89, 6.37], "Zr74": [3.07, 7.94, 0.08], "Zr75": [6.74, 1.24, 4.27], "Zr76": [5.82, 5.89, 1.76], "Zr77": [6.13, 8.51, 10.31], "Zr78": [9.62, 4.12, 9.04], "Zr79": [8.42, 3.24, 0.89], "Zr80": [3.2, 1.03, 2.34], "Zr81": [0.26, 2.06, 0.53], "Zr82": [7.96, 0.06, 10.62], "Zr83": [11.11, 0.8, 8.26], "Zr84": [11.08, 8.49, 2.81], "Zr85": [0.84, 6.49, 8.65], "Zr86": [8.92, 6.85, 10.73], "Zr87": [10.99, 9.47, 10.43], "Zr88": [6.07, 3.49, 9.68], "Zr89": [9.68, 0.8, 2.75], "Zr90": [4.27, 6.28, 7.85], "Zr91": [3.67, 3.69, 4.51], "Zr92": [6.09, 0.3, 7.6], "Zr93": [0.67, 5.75, 0.69], "Zr94": [7.34, 8.83, 2.36], "Zr95": [0.93, 0.61, 4.47], "Zr96": [1.55, 3.49, 7.53], "Zr97": [9.26, 9.5, 5.44], "Zr98": [7.84, 6.55, 7.5], "Zr99": [3.29, 3.73, 0.51], "Zr100": [2.96, 0.88, 6.88], "Zr101": [2.69, -0.08, 9.9], "Zr102": [9.7, 3.31, 5.79], "Zr103": [1.42, 8.63, 6.53], "Zr104": [9.01, 5.92, 2.86], "Zr105": [5.75, 6.85, 4.9], "Zr106": [2.85, 6.77, 3.14], "Zr107": [4.32, 9.78, 4.24], "Zr108": [0.25, 5.83, 4.84]}}, "gap_in_hse06_ev": 5.26, "gap_in_r2scan_ev": 4.09, "levels": [{"charges": "+2/+1", "above_valence_edge_in_hse06_ev": 1.57, "below_conduction_edge_in_hse06_ev": 3.69, "above_valence_edge_in_r2scan_ev": 0.61}, {"charges": "+1/0", "above_valence_edge_in_hse06_ev": 0.94, "below_conduction_edge_in_hse06_ev": 4.32, "above_valence_edge_in_r2scan_ev": 0.28}, {"charges": "+2/0", "above_valence_edge_in_hse06_ev": 1.26, "below_conduction_edge_in_hse06_ev": 4.0, "above_valence_edge_in_r2scan_ev": 0.45}], "vertical_levels": [{"from_charge": "+1", "to_charge": "0", "above_valence_edge_in_hse06_ev": 2.37, "below_conduction_edge_in_hse06_ev": 2.89}], "u_by_charge_in_hse06_ev": {"+1": -0.63}, "states_in_hse06": [{"charge": "+2", "unpaired_electrons": 0, "carriers": "bound", "lowest_of_the_charges_tried_at_fermi_levels": "below 1.26 eV", "correction_included_in_hse06_ev": 0.31, "new_bonds_between_anions": ["O9–O63 at 1.44 Å"], "trapped_pairs": [{"what": "two holes, in a new bond", "mainly_on": [{"atom": "O9", "bonds": "O at 1.44, Zr at 2.27, Zr at 2.28, Zr at 2.33 Å"}, {"atom": "O63", "bonds": "O at 1.44, Zr at 2.20, Zr at 2.22, Zr at 2.53 Å"}]}], "unpaired_electrons_tried_in_either_method": [0], "starts": {"HSE06": 2, "r²SCAN": 12}, "largest_force_ev_per_angstrom": 0.013, "relaxed_positions_of_atoms_that_moved_over_0.15_angstrom": {"O1": [10.9, 10.08, 6.67], "O2": [0.32, 4.33, 9.03], "O9": [1.8, 8.82, 9.88], "O18": [2.38, 5.31, 7.82], "O23": [0.22, 4.24, 6.2], "O38": [9.2, 0.75, 0.77], "O46": [0.4, 6.96, 6.71], "O48": [4.09, 9.4, 10.65], "O60": [3.1, 7.8, 7.3], "O63": [0.84, 8.5, 8.86], "O67": [1.99, 6.18, 10.23], "Zr74": [3.03, 7.73, 0.05], "Zr85": [0.62, 6.29, 8.67], "Zr87": [10.82, 9.54, 10.64], "Zr103": [1.6, 8.65, 6.45]}}, {"charge": "+1", "unpaired_electrons": 1, "carriers": "bound", "correction_included_in_hse06_ev": 0.08, "atoms_with_most_spin": [{"atom": "O63", "spin": 0.79, "bonds": "Zr at 2.18, Zr at 2.21, Zr at 2.31 Å"}, {"atom": "O9", "spin": 0.15, "bonds": "Zr at 2.05, Zr at 2.14, Zr at 2.14 Å"}], "other_minima": [{"uncorrected_energy_over_this_in_hse06_ev": 0.15, "unpaired_electrons": 1}, {"uncorrected_energy_over_this_in_hse06_ev": 0.25, "unpaired_electrons": 1}, {"uncorrected_energy_over_this_in_hse06_ev": 0.4, "unpaired_electrons": 1}], "unpaired_electrons_tried_in_either_method": [1], "starts": {"HSE06": 6, "r²SCAN": 10}, "largest_force_ev_per_angstrom": 0.022, "relaxed_positions_of_atoms_that_moved_over_0.15_angstrom": {"O9": [1.85, 8.97, 10.26], "Zr87": [10.95, 9.55, 10.59]}}, {"charge": "0", "unpaired_electrons": 0, "lowest_of_the_charges_tried_at_fermi_levels": "above 1.26 eV", "unpaired_electrons_tried_in_either_method": [0], "starts": {"HSE06": 2, "r²SCAN": 3}, "largest_force_ev_per_angstrom": 0.015}]}